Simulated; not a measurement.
{"formula": "TaCo2", "space_group": "Fd-3m", "property": "relaxed structure and ground state", "method": {"name": "PBE", "program": "dft", "in_general": "The crystal is relaxed with density functional theory in a plane-wave PAW code, using PBE, a GGA functional, with spin. DFT starts from a learned potential's guess (PET-MAD or PET-OMat) where that lies near the starting structure, and from the starting structure too where the guess goes far. A few collinear magnetic orders are tried wherever a moment survives, and the relaxation keeps the starting symmetry unless such an order lowers it. All this is at 0 K, for perfectly ordered crystals, without zero-point energy, spin–orbit coupling, a Hubbard U or long-range dispersion forces."}, "caution": "Some of these results are doubtful; see the notes after them.", "structure": {"origin_choice": 2, "cell": {"a": 6.725}, "sites": [["Ta", "8a", 0.125, 0.125, 0.125], ["Co", "16d", 0.5, 0.5, 0.5]], "relaxed_in": "PBE", "starting_structure": "a measured one from the Crystallography Open Database", "before_relaxation": {"space_group": "Fd-3m", "origin_choice": 2, "cell": {"a": 6.71}, "sites": [["Ta", "8a", 0.125, 0.125, 0.125], ["Co", "16d", 0.5, 0.5, 0.5]]}}, "values": {"volume_Å3_per_atom": 12.67, "density_g_per_cm3": 13.05, "formation_energy_eV_per_atom": -0.227, "band_gap_eV": 0.0, "magnetic_order": "ferromagnetic", "net_spin_moment_μB_per_formula_unit": 0.67, "largest_atomic_spin_moment_μB": 0.37}, "measured": ["Measured at an unlisted temperature: a = 6.710 Å (Dopovidi Akademii Nauk Ukrains'koi RSR, Seriya A: Fiziko-Tekhnichni ta Matematichni Nauki, page 852, 1971; COD 1525074). The relaxed volume is 0.7% larger."], "notes_on_the_results": {"notes": ["Relaxed TaCo₂: space group Fd-3m, 6 atoms in the primitive cell, 12.67 Å³ per atom, 13.05 g/cm³", "Neighbours: Ta has 12 Co at 2.79 Å and 4 Ta at 2.91 Å. Co has 6 Co at 2.38 Å and 6 Ta at 2.79 Å [icosahedron].", "Formation energy: −0.227 eV per atom, from bcc Ta (space group Im-3m) and ferromagnetic hcp Co (space group P6_3/mmc).", "Magnetism: ferromagnetic, with a net moment of 0.67 μB per formula unit (μ₀M = 0.205 T). The moments within atomic spheres, whose radii are about 0.4 of each atom's shortest bond and so grow with it, are Ta −0.05, Co 0.37 μB. DFT often gives a metal weak moments that the real one lacks, so these may not be real.", "This is the lowest state found from seven collinear starts. On the structure relaxed from parallel spins, rougher runs with fewer k-points give the states these energies in meV per Co: parallel, 0; no moments, +6.1. With the full k-points, and relaxed only where that promised a gain, the best other state lies 5.2 meV per Co higher.", "Band gap (PBE): none, so it is a metal. The density of states at the Fermi level, averaged over about 0.1 eV, is 1.32 per eV per atom. Its spin polarisation is 31%, in favour of the minority spin."]}, "run_times": {"this_calculation": ["PBE single point, 6 runs (6 atoms): from 6 s (432 k-points, light settings) to 16 s (11×11×11 k-mesh, spin-polarised) on 4 vCPUs (Intel Xeon), summing to 57 s.", "PBE relaxation (6 atoms, 8×8×8 k-mesh, spin-polarised, 6 steps): 16 s on 4 vCPUs (Intel Xeon).", "PBE single point, 5 runs (spin-polarised, light settings): from 16 s (6 atoms, 432 k-points) to 2.8 min (12 atoms, 216 k-points) on 4 vCPUs (Intel Xeon), summing to 8.3 min.", "PBE single point, 3 runs (spin-polarised, light settings): from 20 s (6 atoms, 432 k-points) to 1.7 min (12 atoms, 216 k-points) on 16 vCPUs, summing to 3.7 min.", "PBE single point with band energies (6 atoms, 11×11×11 k-mesh, bands at 108 k-points, spin-polarised): 17 s on 4 vCPUs (Intel Xeon).", "Together these used 99 vCPU-minutes."]}}